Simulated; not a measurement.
{"formula": "Nb5B6", "space_group": "Cmmm", "property": "electric field gradients and quadrupole couplings", "method": {"name": "r²SCAN", "program": "dft", "known_error": "In our tests on 74 crystals, 83 quadrupole couplings of various elements lay typically 10% from the measured ones, and within 25% four times in five, though small ones can be far off."}, "notes": ["The gradients are for atoms at rest. Vzz is the tensor's principal value of largest size. A coupling is the size of eQVzz/h, for the isotope's tabulated quadrupole moment Q (Stone, IAEA, INDC(NDS)-0833, 2021). A site's number counts its element's sites in the structure's order."], "caution": "Some of these results are doubtful; see the notes after them.", "structure": {"cell": {"a": 3.155, "b": 22.804, "c": 3.304}, "sites": [["Nb", "2a", 0, 0, 0], ["Nb", "4i", 0, 0.3858, 0], ["Nb", "4j", 0, 0.1943, 0.5], ["B", "4i", 0, 0.2726, 0], ["B", "4j", 0, 0.0818, 0.5], ["B", "4j", 0, 0.4604, 0.5]], "relaxed_in": "r²SCAN", "starting_structure": "a calculated one from the Materials Project"}, "values": {"sites": {"Nb1": {"Vzz_1e21_V_per_m2": -5.24, "asymmetry": 0.91, "isotope": "93Nb", "quadrupole_coupling_size_MHz": 40.5, "highest_NQR_line_MHz": 6.28}, "Nb2": {"Vzz_1e21_V_per_m2": 1.77, "asymmetry": 0.96, "isotope": "93Nb", "quadrupole_coupling_size_MHz": 13.7, "highest_NQR_line_MHz": 2.1}, "Nb3": {"Vzz_1e21_V_per_m2": 2.14, "asymmetry": 0.56, "isotope": "93Nb", "quadrupole_coupling_size_MHz": 16.6, "highest_NQR_line_MHz": 2.69}, "B1": {"Vzz_1e21_V_per_m2": -0.28, "asymmetry": 0.79, "Vzz_axis": "along c", "isotope": "11B", "quadrupole_coupling_size_MHz": 0.279, "highest_NQR_line_MHz": 0.153}, "B2": {"Vzz_1e21_V_per_m2": -0.2, "asymmetry": 0.0, "Vzz_axis": "along c", "isotope": "11B", "quadrupole_coupling_size_MHz": 0.199, "highest_NQR_line_MHz": 0.1}, "B3": {"Vzz_1e21_V_per_m2": 0.29, "asymmetry": 0.18, "Vzz_axis": "along a", "isotope": "11B", "quadrupole_coupling_size_MHz": 0.288, "highest_NQR_line_MHz": 0.145}}}, "ground_state": {"method": "r²SCAN", "program": "dft", "energy_above_hull_meV_per_atom": 0, "magnetic_order": "none"}, "notes_on_the_results": {"notes": ["By Löwdin's projections, B1's p orbital along the axis of Vzz holds 0.91 electrons, and the two across it 0.85 each on average; B2's p orbital along the axis of Vzz holds 0.91 electrons, and the two across it 0.85 each on average; B3's p orbital along the axis of Vzz holds 0.82 electrons, and the two across it 0.88 each on average. These counts move charge from anions to cations, so they compare only between sites with like neighbours, and to about 0.03 electron. So small an imbalance says little about the gradient.", "At Nb1, Nb2 and Nb3, a coarser mesh of k-points may change the gradient by up to a quarter, or by 0.04 × 10²¹ V/m² where it is small.", "Where the asymmetry is near 1, Vzz's sign and axis say little."]}, "run_times": {"this_property": ["r²SCAN single point with electric field gradients, 2 runs (11 atoms): 6 s (880 k-points) and 8 s (1,600 k-points) on 16 vCPUs (AMD EPYC).", "r²SCAN single point (11 atoms, 880 k-points): 5 s on 16 vCPUs (AMD EPYC).", "Together these used 5.1 vCPU-minutes."]}}